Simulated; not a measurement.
{"material": "amorphous Si₁O₁.₄₅N₀.₃₆ on 4H-SiC", "family": "amorphous insulators on GaN and silicon carbide", "design": {"channel": "4H-SiC", "host": "Si", "guest": null, "share": 0.3, "nitrogen": 0.2}, "what": "band alignment of amorphous Si₁O₁.₄₅N₀.₃₆ on 4H-SiC(0001)", "method": "The line-up is the mean of 10 stacks in r²SCAN, and the insulator's edges are the median of 6 vibrating cells in dielectric-dependent PBE0. All were quenched with the learned potential PET-MAD. The channel's edges are HSE06's, with spin–orbit coupling. The code is our DFT code, but for the channel's lattice and spin–orbit shift and the permittivity, which are VASP's. The interfaces are abrupt, with no interlayer. A stack has a gap if r²SCAN gives it over 0.3 eV at its one k-point. The others are averaged in, and the barriers are unsound if they are the majority. The optical permittivity is from r²SCAN in VASP.", "check_against_measurements": {"summary": "Barriers for holes were compared with 18 photoemission values from three groups, mostly of simple oxides on GaN. A change of insulator within one group's values was 0.63 eV off, against 1.03 eV for predicting no change, but among the metal oxides alone it was hardly better than predicting no change. Barriers for electrons failed the same check (1.6 eV off, no better than no change), and oxynitrides, the interface's own dipole and the other properties are unchecked.", "properties": {"barrier for holes": {"bar": "missed, with an error in a change of 0.63 eV, where 0.5 was allowed and predicting no change gives 1.03", "least_change_taken_as_resolved": "0.65 eV"}}, "failed": {"barrier for electrons": "an error in a change of 1.63 eV, against a bar of 0.50 and 1.60 for predicting no change"}}, "known_limit": "Against 12 measured cases on GaN and SiC, ten of this method's conduction edges were within about 0.8 eV, as often high as low. MgO's was about 3 eV too low, and that of an oxide of Al and Ti 1.5 eV too high. So a change in the barrier for electrons between insulators was no better than predicting none.", "caveats": ["By our own rule, a cell is partly crystallised if its cations' strongest Bragg peak is over half a perfect crystal's. Glassy ones have 0.15 to 0.4 of it, and some lie between.", "The hybrid's gaps of these glasses can miss those of real films by about 2 eV either way. Silica's is 9.9 eV against a measured 8.9 (Afanas'ev and Stesmans, 2000), and MgO's barriers on GaN are 2.3 eV for holes and 0.1 for electrons, against a measured 1.2 and 2.8 (Supardan and colleagues, 2019)."], "against_photoemission": "This very pair wasn't compared. In the check's SiO₂ on 4H-SiC, the insulator's conduction edge over the channel's valence edge is 0.13 eV above one group's measured value, and the barrier for holes is 0.88 eV above one group's measured value. Nitrogen moves the valence edge, and this design may miss by another amount.", "percent_of_stacks_with_a_gap": 90.0, "channel_gap_ev": 3.137, "values": {"electron_barrier_ev": 2.499, "hole_barrier_ev": 1.76, "insulator_gap_ev": 7.396, "density_g_cm3": 2.407, "optical_permittivity": 2.474}, "standard_errors_of_sampling": {"electron_barrier_ev": 0.253, "hole_barrier_ev": 0.239, "insulator_gap_ev": 0.195, "density_g_cm3": 0.061, "optical_permittivity": 0.042}, "partly_crystallised_but_counted_with_the_rest": {"stacks": "0 of 10", "cells_of_the_glass": "0 of 6"}, "definitions": "The barrier for holes is the channel's valence edge less the insulator's, and that for electrons is the insulator's conduction edge less the channel's. By our own rule, the glass's valence edge passes over one filled level for every 20 anions, which in oxides usually puts it 0.2 to 0.7 eV under the highest, and with nitrogen can put it further. Its conduction edge passes over up to as many empty levels that are spread over fewer than ten atoms.", "run_times": ["r²SCAN and HSE06 on the channel's crystal in our DFT code (8 atoms): 8 s on 16 vCPUs (Intel Xeon).", "melt, quench and vibrations of the glass with PET-MAD, 6 runs (121 atoms): 1,526 to 1,768 s each on 4 vCPUs (Intel Xeon).", "r²SCAN relaxation of the glass in our DFT code, 6 runs (121 atoms): 119 to 493 s each on 16 vCPUs (AMD EPYC, Intel Xeon).", "levels of the glass in our DFT code, once with HSE06 and twice with dielectric-dependent PBE0, 6 runs (121 atoms): 172 to 542 s each on 16 vCPUs (AMD EPYC, Intel Xeon).", "melt and quench of the insulator on the channel with PET-MAD, 10 runs (289 atoms): 867 to 2,066 s each on 16 vCPUs (AMD EPYC, Intel Xeon).", "r²SCAN relaxation of the stack in our DFT code, 10 runs (385 atoms): 132 to 628 s each on 16 vCPUs (AMD EPYC, Intel Xeon)."]}